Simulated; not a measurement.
{"material": "amorphous Si₇₉Ti₁₃Al₈ oxide", "nominal_atomic_percent": {"Al": 2.7, "O": 66.22, "Si": 26.69, "Ti": 4.39}, "how_its_cells_were_made": "The learned potential PET-MAD-S 1.6 cooled 6 melts of about 100 atoms (starting temperature 4100 to 4300 K) at 89 to 94 K/ps, with its pressure corrected to DFT's, to 45% of their starting temperature, and then to 300 K in a few ps. VASP, in r²SCAN+rVV10 without spin, then relaxed each glass's atoms and volume at 0 K. Springs kept the hot anions from pairing. So fast a quench leaves more disorder than a real glass has, and the composition may really crystallise or unmix.", "cell": "Number 5 of 6. One cell's values scatter about the glass's.", "atoms_in_the_cell": {"Al": 4, "O": 66, "Si": 26, "Ti": 4}, "structure": {"method": "A learned potential's quench, last relaxed in r²SCAN+rVV10 by our DFT code.", "cubic_cell_side_angstrom": 11.483, "positions_angstrom": {"Al": [[5.88, 5.16, 0.29], [0.88, 4.75, 11.24], [5.0, 2.44, 10.01], [6.86, 8.2, 0.23]], "O": [[5.25, 4.98, 4.33], [0.83, 3.22, 10.58], [0.97, 7.34, 2.99], [1.17, 0.6, 11.1], [5.36, 7.89, 5.83], [3.39, 5.95, 2.72], [6.64, 6.55, 11.35], [4.94, 5.95, 7.44], [3.48, 3.4, 3.24], [1.12, 4.46, 6.01], [7.44, 0.27, 4.04], [7.46, 11.33, 10.97], [9.79, 7.53, 3.39], [2.02, 1.84, 1.76], [10.52, 9.04, 1.42], [7.06, 7.61, 7.86], [0.04, 7.3, 5.42], [3.02, 10.89, 1.14], [3.98, 10.1, 4.83], [10.2, 3.74, 5.23], [7.16, 1.18, 6.48], [2.61, 7.92, 0.75], [5.59, 1.64, 11.4], [10.84, 11.13, 7.62], [9.59, 4.11, 9.38], [4.51, 1.16, 6.35], [9.62, 6.5, 1.02], [11.43, 5.84, 10.3], [6.38, 10.22, 5.93], [0.9, 2.98, 3.89], [5.8, 10.17, 9.14], [7.93, 2.55, 10.86], [1.81, 11.38, 6.68], [8.89, 10.72, 6.0], [9.52, 11.11, 2.61], [5.89, 3.42, 6.32], [7.61, 1.24, 1.65], [11.32, 9.55, 3.89], [0.43, 5.24, 1.41], [9.06, 6.65, 9.37], [0.9, 1.43, 8.66], [7.94, 8.45, 1.53], [5.42, 4.54, 1.78], [9.41, 8.84, 7.92], [9.33, 2.08, 3.42], [3.31, 2.81, 9.93], [4.12, 9.79, 7.29], [10.94, 5.81, 7.76], [9.91, 3.89, 0.45], [9.68, 4.67, 2.9], [3.33, 9.98, 9.99], [5.1, 4.32, 10.48], [0.57, 11.18, 1.98], [4.22, 7.83, 8.98], [5.76, 2.01, 8.55], [2.66, 1.08, 4.19], [3.05, 5.38, 9.1], [5.34, 9.07, 0.34], [7.66, 3.83, 4.37], [2.36, 6.9, 7.19], [8.29, 11.02, 8.54], [7.07, 5.79, 5.97], [7.77, 8.86, 10.07], [2.62, 5.02, 0.08], [10.33, 1.7, 10.37], [0.18, 1.87, 6.22]], "Si": [[6.13, 6.83, 6.78], [0.55, 0.7, 7.28], [8.36, 7.93, 8.75], [9.46, 3.05, 10.61], [10.86, 10.25, 2.47], [1.72, 0.38, 1.11], [8.48, 0.8, 2.92], [0.48, 1.73, 10.18], [7.46, 11.35, 5.59], [9.4, 10.43, 7.5], [3.62, 6.55, 8.16], [10.25, 5.09, 1.48], [4.98, 9.46, 5.92], [5.81, 1.95, 6.96], [4.39, 4.7, 3.0], [7.29, 10.44, 9.66], [2.26, 2.34, 3.27], [9.4, 7.9, 1.83], [3.42, 4.37, 10.29], [4.36, 9.45, 8.86], [6.47, 4.47, 5.25], [10.29, 5.59, 9.22], [7.14, 1.31, 0.12], [9.2, 3.58, 3.98], [0.25, 3.24, 5.37], [11.27, 7.92, 3.97]], "Ti": [[3.23, 0.14, 5.59], [2.01, 6.56, 1.77], [3.6, 9.42, 0.24], [0.79, 6.14, 6.61]]}}, "density": {"method": "The volume that VASP's r²SCAN+rVV10 gave after the learned potential's quench.", "known_error": "It was 4% from the measured density (root mean square) in 45 oxide glasses and dense films.", "g_per_cm3": 2.29}, "thermal_conductivity": {"method": "Calculated by the harmonic theory of Allen and Feldman, in r²SCAN+rVV10 without spin, by our plane-wave PAW DFT code. That relaxed the cell's atoms again at its volume, to 0.003 eV/Å, and found its force constants by perturbation theory, at 500 eV and Γ. They were interpolated to 4×4×4 wavevectors, with the long-ranged forces of the Born charges. A mode's diffusivity sums its couplings to the others by the heat flux, and we gave that sum's delta function a Gaussian's standard deviation of 1.4 meV, which is four spacings of the lower half of the modes. The modes have Bose–Einstein statistics, and the structure is frozen at every temperature. Anharmonicity, the long free paths of sound waves, any electrons' heat and a film's interfaces are left out.", "known_error": "It usually reads low, and it failed its check on films. For about 55 bulk oxide glasses at room temperature, it gave a median 0.8 of the measured value, and 0.65 to 1.1 for eight in ten. About a quarter of those were measured as diffusivities, which we multiplied by our own heat capacities. For 19 oxide and nitride films the median was 0.8 too, but that range was 0.5 to 1.6, and it predicted the changes between one laboratory's films no better than assuming none. In–Zn and In–Ga–Zn oxides read 0.45 to 0.75, and no oxide of Hf or Zr could be checked. Other temperatures are nearly unchecked, and the cold values can be much lower still, as Si₃N₄'s was at 100 K.", "at_300_k_w_per_m_k": 0.97, "along_x_y_and_z_at_300_k_w_per_m_k": [0.92, 1.04, 0.949], "by_temperature_w_per_m_k": {"100 K": 0.52, "150 K": 0.699, "200 K": 0.819, "250 K": 0.905, "300 K": 0.97, "400 K": 1.06, "500 K": 1.11, "600 K": 1.15}}, "dielectric_response": {"method": "Perturbation theory in r²SCAN+rVV10 by our DFT code, on a shifted 2×2×2 mesh, with the ions' part from the harmonic modes at Γ. One soft mode can dominate that part in a cell.", "known_error": "These weren't themselves checked against measurements. In 356 oxide cells both constants were a median 2% above those of a method in VASP, whose static constant erred by about 25% against measured oxides. That one was 1.6 to 1.8 times too high for five of nine films with much La or Zr, and only 0.4 to 0.6 of the four highest measured constants, those of Nb₂O₅, SrTa₂O₆, LaLuO₃ and a bismuth borate.", "electronic_dielectric_constant": 2.34, "static_dielectric_constant": 4.64, "mean_born_charges_e": {"Al": 2.57, "O": -1.71, "Si": 3.37, "Ti": 3.79}}, "run_times": ["r²SCAN+rVV10 relaxation, perturbation theory with a field and Allen–Feldman sums in our DFT code (100 atoms): 812 s on 16 vCPUs (Intel Xeon)."]}